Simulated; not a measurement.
{"material": "Mg₀.₀₆₂₅Cd₀.₀₆₂₅Zn₀.₈₇₅O/ZnO on GaN(10−10)", "family": "junctions of wurtzite nitrides and oxides", "design": {"substrate": "GaN", "face": "10-10", "first": "Mg0.0625Cd0.0625Zn0.875O", "second": "ZnO"}, "junction": "Mg₀.₀₆₂₅Cd₀.₀₆₂₅Zn₀.₈₇₅O/ZnO on GaN(10−10)", "substrate": "GaN", "face": "10-10", "method": "VASP. Each layer is strained to the substrate's lattice and relaxed in r²SCAN+rVV10. Its band edges are HSE06's, plus the shift that spin–orbit coupling gives the valence edge in r²SCAN. A superlattice of the two, relaxed in r²SCAN, lines them up. An alloy's conduction edge is the centre of its lowest unfolded valley.", "check_against_measurements": {"summary": "Against ten measured wurtzite junctions, all with GaN or ZnO as one side, changes in the barrier for holes were worse than predicting none. That comes from ScAlN on GaN, which missed a second-hand value (Jin et al., 2020, as quoted by Lonergan et al., 2026) by 0.79 eV. Our DFT code gives the same barrier within 0.01, and the cause is unchecked. Scandium was left out of these rules after that was seen. The other nine missed by 0.07 on average, where their measured barriers average only 0.11 and none is over 0.25, so they miss the bar too. Of four barriers for electrons, two came out at about half the measured value, and one at over twice it. Larger barriers are unchecked, and the gaps weren't scored.", "properties": {"barrier for electrons": {"bar": "missed, with only four measured junctions against the six needed, which were 0.18 eV off on barriers that average 0.33", "least_change_taken_as_resolved": "0.35 eV"}, "barrier for holes": {"bar": "missed, with an error in a change of 0.25 eV, or 0.09 without one junction with scandium, where predicting no change has 0.17 and the bar is half of that", "least_change_taken_as_resolved": "0.35 eV"}}, "failed": {"barrier for holes, counting one junction with scandium, which was then left out of the family": "an error in a change of 0.25 eV, against a bar of 0.09 and 0.17 for predicting no change"}}, "limits": "The atoms are at rest and the interfaces abrupt. Each layer is taken as coherent and uniform, whether or not it could be grown so. This method's gaps are mostly too small, by up to about 0.3 eV in cubic III–V compounds, 0.5 in cubic II–VI ones and 0.9 in ZnO, so it can close a narrow gap that is really open. An alloy's small cell can split its top valence bands without any strain, which lifts its valence edge. The small cell also mixes the valleys, so the conduction edge can lie 0.3 eV above the cell's lowest level, and is then uncertain by about 0.1.", "definition": "A barrier is the step in energy that a carrier meets in passing from the first layer into the second, as the mean of the superlattice's two interfaces. For electrons it is the second layer's conduction edge less the first's, and for holes the first layer's valence edge less the second's.", "barriers_eV": {"HSE06": {"electrons": 0.077, "holes": -0.031}, "HSE06 with spin–orbit coupling": {"electrons": 0.077, "holes": -0.033}}, "alignment_as_calculated": "of type II, with electrons in the first layer and holes in the second, whose edges lie 2.40 eV apart, though its smaller barrier is near enough to zero for the method's error to change the type", "first_layer": {"material": "Mg0.0625Cd0.0625Zn0.875O", "cell": "one special quasirandom structure of 32 atoms", "unstrained_a_by_Vegards_law_A": 3.252, "mean_strain_in_plane_percent": -1.75, "strain_along_growth_axis_percent": 2.12, "mean_tensile_stress_in_plane_GPa": -2.7, "mean_bond_lengths_A": {"Cd–O": 2.15, "Mg–O": 1.954, "Zn–O": 1.967}, "band_gap_eV": {"HSE06": 2.434, "HSE06 with spin–orbit coupling": 2.43}, "HSE06_valleys_above_conduction_edge_eV": {"Γ": [0.0], "U": [4.71, 4.8, 4.71], "M": [5.14, 5.32, 5.14], "K": [6.68]}, "r2SCAN_splitting_of_top_two_valence_bands_by_strain_and_the_cells_low_symmetry_eV": 0.114, "structure_before_relaxing": {"cell_A": [[10.362, 0.0, 0.0], [0.0, 6.364, 0.0], [0.0, -3.182, 5.693]], "symbols": ["Mg", "O", "Zn", "O", "Zn", "O", "Cd", "O", "Zn", "O", "Zn", "O", "Zn", "O", "Zn", "O", "Zn", "O", "Zn", "O", "Zn", "O", "Zn", "O", "Zn", "O", "Zn", "O", "Zn", "O", "Zn", "O"], "positions_A": [[1.295, 0.0, 1.898], [3.238, 0.0, 1.898], [3.886, 1.591, 0.949], [0.648, 1.591, 0.949], [1.295, -1.591, 4.744], [3.238, -1.591, 4.744], [3.886, 0.0, 3.795], [0.648, 0.0, 3.795], [1.295, 3.182, 1.898], [3.238, 3.182, 1.898], [3.886, 4.773, 0.949], [0.648, 4.773, 0.949], [1.295, 1.591, 4.744], [3.238, 1.591, 4.744], [3.886, 3.182, 3.795], [0.648, 3.182, 3.795], [6.476, 0.0, 1.898], [8.419, 0.0, 1.898], [9.067, 1.591, 0.949], [5.829, 1.591, 0.949], [6.476, -1.591, 4.744], [8.419, -1.591, 4.744], [9.067, 0.0, 3.795], [5.829, 0.0, 3.795], [6.476, 3.182, 1.898], [8.419, 3.182, 1.898], [9.067, 4.773, 0.949], [5.829, 4.773, 0.949], [6.476, 1.591, 4.744], [8.419, 1.591, 4.744], [9.067, 3.182, 3.795], [5.829, 3.182, 3.795]]}, "structure_after_relaxing": {"cell_A": [[10.362, 0.0, 0.0], [0.0, 6.364, 0.0], [0.0, -3.182, 5.752]], "symbols": ["Mg", "O", "Zn", "O", "Zn", "O", "Cd", "O", "Zn", "O", "Zn", "O", "Zn", "O", "Zn", "O", "Zn", "O", "Zn", "O", "Zn", "O", "Zn", "O", "Zn", "O", "Zn", "O", "Zn", "O", "Zn", "O"], "positions_A": [[1.201, 0.003, 1.906], [3.143, -0.002, 1.795], [3.864, 1.586, 0.946], [0.645, 1.609, 0.944], [1.22, -1.592, 4.819], [3.178, -1.69, 4.888], [3.914, -0.002, 3.785], [0.666, 0.002, 3.799], [1.29, 3.185, 1.92], [3.277, 3.18, 1.955], [3.864, 4.772, 0.946], [0.645, 4.761, 0.944], [1.22, 1.596, 4.819], [3.178, 1.686, 4.888], [3.85, 3.18, 3.839], [0.656, 3.184, 3.787], [6.527, -0.001, 1.896], [8.496, 0.002, 1.93], [9.048, 1.619, 0.948], [5.848, 1.585, 0.937], [6.506, -1.621, 4.83], [8.473, -1.604, 4.824], [9.04, -0.001, 3.829], [6.086, -0.002, 3.805], [6.426, 3.182, 1.944], [8.399, 3.184, 1.948], [9.048, 4.749, 0.947], [5.848, 4.778, 0.935], [6.506, 1.617, 4.828], [8.473, 1.604, 4.823], [9.056, 3.182, 3.801], [5.836, 3.181, 3.825]]}}, "second_layer": {"material": "ZnO", "cell": "four atoms", "unstrained_a_by_Vegards_law_A": 3.228, "mean_strain_in_plane_percent": -1.03, "strain_along_growth_axis_percent": 1.32, "mean_tensile_stress_in_plane_GPa": -1.8, "mean_bond_lengths_A": {"Zn–O": 1.965}, "band_gap_eV": {"HSE06": 2.481, "HSE06 with spin–orbit coupling": 2.475}, "HSE06_valleys_above_conduction_edge_eV": {"Γ": [0.0], "U": [4.81, 4.86, 4.81], "M": [5.31, 5.43, 5.31], "K": [6.89]}, "r2SCAN_splitting_of_top_two_valence_bands_eV": 0.074, "structure_before_relaxing": {"cell_A": [[5.181, 0.0, 0.0], [0.0, 3.182, 0.0], [0.0, -1.591, 2.813]], "symbols": ["Zn", "O", "Zn", "O"], "positions_A": [[1.295, 0.0, 1.875], [3.238, 0.0, 1.875], [3.886, 1.591, 0.938], [0.648, 1.591, 0.938]]}, "structure_after_relaxing": {"cell_A": [[5.181, 0.0, 0.0], [0.0, 3.182, 0.0], [0.0, -1.591, 2.832]], "symbols": ["Zn", "O", "Zn", "O"], "positions_A": [[1.282, 0.001, 1.894], [3.251, -0.001, 1.909], [3.872, 1.59, 0.938], [0.661, 1.592, 0.923]]}}, "superlattice_before_relaxing": {"cell_A": [[10.362, 0.0, 0.0], [0.0, 6.364, 0.0], [0.0, 0.0, 22.834]], "symbols": ["Mg", "O", "Zn", "O", "Zn", "O", "Cd", "O", "Zn", "O", "Zn", "O", "Zn", "O", "Zn", "O", "Zn", "O", "Zn", "O", "Zn", "O", "Zn", "O", "Zn", "O", "Zn", "O", "Zn", "O", "Zn", "O", "Mg", "O", "Zn", "O", "Zn", "O", "Cd", "O", "Zn", "O", "Zn", "O", "Zn", "O", "Zn", "O", "Zn", "O", "Zn", "O", "Zn", "O", "Zn", "O", "Zn", "O", "Zn", "O", "Zn", "O", "Zn", "O", "Zn", "O", "Zn", "O", "Zn", "O", "Zn", "O", "Zn", "O", "Zn", "O", "Zn", "O", "Zn", "O", "Zn", "O", "Zn", "O", "Zn", "O", "Zn", "O", "Zn", "O", "Zn", "O", "Zn", "O", "Zn", "O", "Zn", "O", "Zn", "O", "Zn", "O", "Zn", "O", "Zn", "O", "Zn", "O", "Zn", "O", "Zn", "O", "Zn", "O", "Zn", "O", "Zn", "O", "Zn", "O", "Zn", "O", "Zn", "O", "Zn", "O", "Zn", "O"], "positions_A": [[1.201, 0.003, 1.906], [3.143, 6.362, 1.795], [3.864, 1.586, 0.946], [0.645, 1.609, 0.944], [1.22, 4.772, 4.819], [3.178, 4.674, 4.888], [3.914, 6.362, 3.785], [0.666, 0.002, 3.799], [1.29, 3.185, 1.92], [3.277, 3.18, 1.955], [3.864, 4.772, 0.946], [0.645, 4.761, 0.944], [1.22, 1.596, 4.819], [3.178, 1.686, 4.888], [3.85, 3.18, 3.839], [0.656, 3.184, 3.787], [6.527, 6.363, 1.896], [8.496, 0.002, 1.93], [9.048, 1.619, 0.948], [5.848, 1.585, 0.937], [6.506, 4.743, 4.83], [8.473, 4.76, 4.824], [9.04, 6.363, 3.829], [6.086, 6.362, 3.805], [6.426, 3.182, 1.944], [8.399, 3.184, 1.948], [9.048, 4.749, 0.947], [5.848, 4.778, 0.935], [6.506, 1.617, 4.828], [8.473, 1.604, 4.823], [9.056, 3.182, 3.801], [5.836, 3.181, 3.825], [1.201, 3.185, 7.658], [3.143, 3.18, 7.547], [3.864, 4.768, 6.698], [0.645, 4.791, 6.696], [1.22, 1.59, 10.571], [3.178, 1.492, 10.64], [3.914, 3.18, 9.537], [0.666, 3.184, 9.55], [1.29, 0.003, 7.672], [3.277, 6.362, 7.707], [3.864, 1.59, 6.697], [0.645, 1.579, 6.696], [1.22, 4.778, 10.571], [3.178, 4.868, 10.639], [3.85, 6.362, 9.591], [0.656, 0.002, 9.539], [6.527, 3.181, 7.648], [8.496, 3.184, 7.682], [9.048, 4.801, 6.7], [5.848, 4.767, 6.688], [6.506, 1.561, 10.582], [8.473, 1.578, 10.576], [9.04, 3.181, 9.581], [6.086, 3.18, 9.557], [6.426, 0.0, 7.696], [8.399, 0.002, 7.699], [9.048, 1.567, 6.699], [5.848, 1.596, 6.687], [6.506, 4.799, 10.579], [8.473, 4.786, 10.575], [9.056, 0.0, 9.553], [5.836, 6.363, 9.577], [1.282, 0.001, 13.398], [3.251, 6.363, 13.413], [3.872, 1.59, 12.442], [0.661, 1.592, 12.427], [1.282, 4.774, 16.231], [3.251, 4.772, 16.245], [3.872, 6.363, 15.274], [0.661, 0.001, 15.26], [1.282, 3.183, 19.063], [3.251, 3.181, 19.078], [3.872, 4.772, 18.107], [0.661, 4.774, 18.092], [1.282, 1.592, 21.896], [3.251, 1.59, 21.91], [3.872, 3.181, 20.939], [0.661, 3.183, 20.925], [1.282, 3.183, 13.398], [3.251, 3.181, 13.413], [3.872, 4.772, 12.442], [0.661, 4.774, 12.427], [1.282, 1.592, 16.231], [3.251, 1.59, 16.245], [3.872, 3.181, 15.274], [0.661, 3.183, 15.26], [1.282, 0.001, 19.063], [3.251, 6.363, 19.078], [3.872, 1.59, 18.107], [0.661, 1.592, 18.092], [1.282, 4.774, 21.896], [3.251, 4.772, 21.91], [3.872, 6.363, 20.939], [0.661, 0.001, 20.925], [6.463, 0.001, 13.398], [8.432, 6.363, 13.413], [9.054, 1.59, 12.442], [5.842, 1.592, 12.427], [6.463, 4.774, 16.231], [8.432, 4.772, 16.245], [9.054, 6.363, 15.274], [5.842, 0.001, 15.26], [6.463, 3.183, 19.063], [8.432, 3.181, 19.078], [9.054, 4.772, 18.107], [5.842, 4.774, 18.092], [6.463, 1.592, 21.896], [8.432, 1.59, 21.91], [9.054, 3.181, 20.939], [5.842, 3.183, 20.925], [6.463, 3.183, 13.398], [8.432, 3.181, 13.413], [9.054, 4.772, 12.442], [5.842, 4.774, 12.427], [6.463, 1.592, 16.231], [8.432, 1.59, 16.245], [9.054, 3.181, 15.274], [5.842, 3.183, 15.26], [6.463, 0.001, 19.063], [8.432, 6.363, 19.078], [9.054, 1.59, 18.107], [5.842, 1.592, 18.092], [6.463, 4.774, 21.896], [8.432, 4.772, 21.91], [9.054, 6.363, 20.939], [5.842, 0.001, 20.925]]}, "superlattice_after_relaxing": {"cell_A": [[10.362, 0.0, 0.0], [0.0, 6.364, 0.0], [0.0, 0.0, 22.834]], "symbols": ["Mg", "O", "Zn", "O", "Zn", "O", "Cd", "O", "Zn", "O", "Zn", "O", "Zn", "O", "Zn", "O", "Zn", "O", "Zn", "O", "Zn", "O", "Zn", "O", "Zn", "O", "Zn", "O", "Zn", "O", "Zn", "O", "Mg", "O", "Zn", "O", "Zn", "O", "Cd", "O", "Zn", "O", "Zn", "O", "Zn", "O", "Zn", "O", "Zn", "O", "Zn", "O", "Zn", "O", "Zn", "O", "Zn", "O", "Zn", "O", "Zn", "O", "Zn", "O", "Zn", "O", "Zn", "O", "Zn", "O", "Zn", "O", "Zn", "O", "Zn", "O", "Zn", "O", "Zn", "O", "Zn", "O", "Zn", "O", "Zn", "O", "Zn", "O", "Zn", "O", "Zn", "O", "Zn", "O", "Zn", "O", "Zn", "O", "Zn", "O", "Zn", "O", "Zn", "O", "Zn", "O", "Zn", "O", "Zn", "O", "Zn", "O", "Zn", "O", "Zn", "O", "Zn", "O", "Zn", "O", "Zn", "O", "Zn", "O", "Zn", "O", "Zn", "O"], "positions_A": [[1.206, -0.0, 1.895], [3.142, 6.363, 1.71], [3.87, 1.615, 0.907], [0.657, 1.607, 0.943], [1.232, 4.771, 4.817], [3.193, 4.686, 4.87], [3.905, 6.361, 3.717], [0.683, -0.002, 3.786], [1.286, 3.182, 1.931], [3.272, 3.181, 1.949], [3.871, 4.748, 0.907], [0.656, 4.757, 0.943], [1.232, 1.589, 4.817], [3.193, 1.672, 4.87], [3.858, 3.179, 3.834], [0.661, 3.18, 3.796], [6.542, 6.362, 1.895], [8.512, -0.001, 1.929], [9.054, 1.619, 0.946], [5.847, 1.587, 0.963], [6.506, 4.748, 4.827], [8.477, 4.762, 4.821], [9.051, 6.362, 3.828], [6.077, 6.362, 3.802], [6.442, 3.18, 1.956], [8.415, 3.181, 1.954], [9.054, 4.744, 0.946], [5.848, 4.774, 0.962], [6.506, 1.611, 4.827], [8.476, 1.598, 4.821], [9.06, 3.18, 3.809], [5.842, 3.18, 3.832], [1.22, 3.18, 7.652], [3.159, 3.178, 7.554], [3.869, 4.767, 6.688], [0.658, 4.78, 6.693], [1.222, 1.578, 10.554], [3.178, 1.475, 10.663], [3.899, 3.181, 9.566], [0.68, 3.182, 9.541], [1.303, -0.002, 7.66], [3.287, 6.36, 7.704], [3.869, 1.588, 6.688], [0.658, 1.579, 6.692], [1.223, 4.785, 10.553], [3.178, 4.887, 10.663], [3.858, 6.363, 9.59], [0.657, -0.0, 9.52], [6.527, 3.178, 7.641], [8.499, 3.18, 7.674], [9.058, 4.795, 6.694], [5.852, 4.764, 6.683], [6.511, 1.563, 10.557], [8.48, 1.578, 10.56], [9.049, 3.182, 9.571], [6.073, 3.181, 9.543], [6.437, -0.004, 7.684], [8.41, -0.002, 7.686], [9.058, 1.566, 6.694], [5.852, 1.592, 6.684], [6.511, 4.799, 10.557], [8.48, 4.786, 10.56], [9.055, -0.0, 9.541], [5.84, 6.363, 9.559], [1.279, 0.002, 13.402], [3.247, 6.365, 13.467], [3.866, 1.57, 12.473], [0.649, 1.592, 12.433], [1.272, 4.777, 16.241], [3.244, 4.77, 16.255], [3.872, 6.366, 15.311], [0.653, 0.003, 15.267], [1.271, 3.184, 19.067], [3.241, 3.184, 19.058], [3.867, 4.78, 18.11], [0.654, 4.78, 18.104], [1.275, 1.602, 21.915], [3.248, 1.609, 21.884], [3.872, 3.181, 20.904], [0.651, 3.182, 20.928], [1.281, 3.185, 13.396], [3.255, 3.183, 13.417], [3.866, 4.796, 12.474], [0.649, 4.776, 12.433], [1.272, 1.594, 16.24], [3.244, 1.599, 16.255], [3.864, 3.184, 15.28], [0.658, 3.186, 15.263], [1.273, 0.002, 19.083], [3.246, 6.366, 19.085], [3.867, 1.587, 18.11], [0.654, 1.589, 18.104], [1.275, 4.762, 21.914], [3.248, 4.754, 21.884], [3.861, 6.363, 20.949], [0.659, -0.0, 20.949], [6.45, 0.002, 13.403], [8.419, 6.366, 13.41], [9.046, 1.59, 12.442], [5.844, 1.59, 12.405], [6.46, 4.773, 16.243], [8.43, 4.774, 16.245], [9.046, 6.367, 15.27], [5.844, 0.003, 15.27], [6.46, 3.185, 19.071], [8.43, 3.184, 19.081], [9.046, 4.778, 18.109], [5.84, 4.778, 18.107], [6.453, 1.593, 21.918], [8.424, 1.593, 21.925], [9.044, 3.181, 20.944], [5.844, 3.182, 20.938], [6.449, 3.184, 13.395], [8.42, 3.184, 13.404], [9.046, 4.778, 12.442], [5.844, 4.776, 12.405], [6.46, 1.598, 16.243], [8.431, 1.596, 16.244], [9.049, 3.185, 15.264], [5.838, 3.186, 15.262], [6.457, 0.003, 19.085], [8.428, 6.366, 19.091], [9.046, 1.59, 18.109], [5.84, 1.591, 18.106], [6.453, 4.77, 21.918], [8.424, 4.77, 21.925], [9.049, 6.364, 20.955], [5.837, -0.0, 20.95]]}, "run_times": ["r²SCAN+rVV10 relaxation of a strained layer in VASP, 2 runs (4 to 32 atoms): 139 to 2,403 s each on 16 vCPUs (AMD EPYC).", "r²SCAN and HSE06 levels of a strained layer in VASP, 2 runs (4 to 32 atoms): 332 to 7,427 s each on 16 vCPUs (AMD EPYC).", "r²SCAN levels of a strained layer, without and with spin–orbit coupling, in VASP, 2 runs (4 to 32 atoms): 54 to 1,143 s each on 16 vCPUs (AMD EPYC, Intel Xeon).", "r²SCAN relaxation of the superlattice in VASP (128 atoms): 1,712 s on 60 vCPUs (AMD EPYC)."]}